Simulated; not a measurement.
{"formula": "Ni9Cu2Ga", "space_group": "P4/mmm", "property": "optical response and colour of a metal", "method": {"name": "r²SCAN", "program": "dft", "known_error": "In our tests on 21 metals, its reflectance near 633 nm missed the measured one by 4 percentage points in the median, but by 19 to 28 in copper, TiN and AuAl₂, and in an earlier test by 38 in VN."}, "notes": ["The spectrum is that of independent particles, without local fields or spin–orbit coupling. The free electrons' damping isn't calculated, but taken as 0.1 eV. The transitions between bands are smeared by 0.1 eV, and their lifetimes, which would smooth peaks and dips, are left out.", "A reflectance is a flat surface's at normal incidence, and the colour is that of its mirror reflection in daylight. They and ε are means over polarisations. The film is free-standing and has that mean ε, and the sunlight is AM1.5G. The sphere is far smaller than the wavelength, and a value for a range is a mean over photon energy.", "These are the figures of the magnetic order that is given, and can change much with that order. The plasma energy and colour can be far off if the moments are false.", "The lowest plasmon is taken as the first energy at which ε₁ rises through zero with an ε₂ under 2, or under 5 if that zero is sharp.", "The remaining notes are on the crystal's structure and ground state.", "r²SCAN can give a metal moments that are too large, or that the real one lacks, and can choose the wrong order."], "structure": {"cell": {"a": 3.514, "c": 10.516}, "sites": [["Ni", "1a", 0, 0, 0], ["Ni", "2e", 0, 0.5, 0.5], ["Ni", "2g", 0, 0, 0.3344], ["Ni", "4i", 0, 0.5, 0.1691], ["Cu", "2h", 0.5, 0.5, 0.3351], ["Ga", "1c", 0.5, 0.5, 0]], "relaxed_in": "r²SCAN", "starting_structure": "a calculated one from the Alexandria database"}, "values": {"unscreened_plasma_energy_of_free_electrons_eV": 5.09, "least_unscreened_plasma_energy_over_polarisations_eV": 4.94, "polarisation_of_plasmon_and_onset": "none, as they are those of the mean ε", "lowest_plasmon_eV": null, "interband_onset_eV": null, "reflectance_percent": {"450 nm": 60, "550 nm": 63, "633 nm": 65, "650 nm": 66}, "permittivity_at_633_nm": {"ε1": -10, "ε2": 18}, "interband_ε2": {"0.5 eV": 94, "0.75 eV": 68, "1 eV": 44, "1.25 eV": 31, "1.5 eV": 22, "2 eV": 18, "3 eV": 9.7, "5 eV": 7.0}, "plasmonic_quality_−ε1/ε2_at_633_nm": 0.57, "colour_CIELAB": {"L*": 84, "a*": 0, "b*": 3, "C*": 3}, "sunlight_absorbed_by_an_opaque_piece_percent": 30, "daylight_through_a_10_nm_film_percent": 25, "width_of_hyperbolic_range_eV": 0.0, "absorption_of_a_small_sphere_in_water_um2_per_um3": {"400 to 700 nm": 18, "700 to 1350 nm": 3.7}, "mean_interband_ε2_from_800_to_2500_nm": 48}, "ground_state": {"method": "r²SCAN", "program": "dft", "energy_above_hull_meV_per_atom": 42, "magnetic_order": "ferromagnetic"}, "notes_on_the_results": {"notes": ["The free electrons' plasma energy is 5.09 eV (5.2 across c and 4.9 along c). The mean ε₁ first rises through zero at 4.68 eV, but with an ε₂ of 5.5 that is too damped to count as a plasmon. The mean ε has no plasmon up to 24 eV.", "Up to 8 eV, the mean ε₂ of the transitions between bands has a local peak of 7.9 at 5.5 eV. It is already over 1 at 0.3 eV, the lowest energy that is looked at, so no onset is given.", "Between 0.5 and 5 eV, a small sphere of it in water absorbs with its most prominent peak at 4.36 eV, where its cross-section for each volume is 69 μm² per μm³ and ε is −1.3 + 5.6i for the polarisation that absorbs most. The sphere's plasmon needs ε₁ near −3.5 and a small ε₂.", "From 5.17 eV to 5.27 eV, ε₁ is negative for one polarisation and positive for another. But to count as hyperbolic it has to be larger in size than ε₂ in both, and no such range is 0.05 eV wide. Within that stretch it comes nearest at 5.19 eV, where ε is 0.09 + 7.6i across c and −0.13 + 7.8i along c."]}, "run_times": {"this_property": ["r²SCAN single point with independent-particle optics (12 atoms, 726 k-points, 363-point k-mesh for the optics, 199 bands, k·p interpolation between the k-points, spin-polarised): 89 s on 16 vCPUs (AMD EPYC)."]}}